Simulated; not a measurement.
{"formula": "Zr3IrPtAuZn3", "space_group": "P-6", "property": "optical response and colour of a metal", "method": {"name": "r²SCAN", "program": "dft", "known_error": "In our tests on 21 metals, its reflectance near 633 nm missed the measured one by 4 percentage points in the median, but by 19 to 28 in copper, TiN and AuAl₂, and in an earlier test by 38 in VN."}, "notes": ["The spectrum is that of independent particles, without local fields or spin–orbit coupling. The free electrons' damping isn't calculated, but taken as 0.1 eV. The transitions between bands are smeared by 0.1 eV, and their lifetimes, which would smooth peaks and dips, are left out.", "A reflectance is a flat surface's at normal incidence, and the colour is that of its mirror reflection in daylight. They and ε are means over polarisations. The film is free-standing and has that mean ε, and the sunlight is AM1.5G. The sphere is far smaller than the wavelength, and a value for a range is a mean over photon energy.", "The lowest plasmon is taken as the first energy at which ε₁ rises through zero with an ε₂ under 2, or under 5 if that zero is sharp. The strongest peak of energy loss can lie far higher. Over 8 eV ε₁ often grazes zero, so the plasmon can be many eV wide, and another zero could have counted. Its energy hasn't been tested against measurement."], "structure": {"cell": {"a": 7.283, "c": 3.426}, "sites": [["Zr", "3j", 0.0663, 0.3248, 0], ["Ir", "1b", 0, 0, 0.5], ["Pt", "1d", "1/3", "2/3", 0.5], ["Au", "1e", "2/3", "1/3", 0], ["Zn", "3k", 0.3944, 0.3346, 0.5]], "relaxed_in": "r²SCAN", "starting_structure": "a calculated one from the Open Quantum Materials Database"}, "values": {"unscreened_plasma_energy_of_free_electrons_eV": 3.34, "least_unscreened_plasma_energy_over_polarisations_eV": 2.51, "polarisation_of_plasmon_and_onset": "along c", "lowest_plasmon_eV": 13.66, "interband_onset_eV": null, "reflectance_percent": {"450 nm": 56, "550 nm": 57, "633 nm": 55, "650 nm": 54}, "permittivity_at_633_nm": {"ε1": 6.1, "ε2": 25}, "interband_ε2": {"0.5 eV": 115, "0.75 eV": 47, "1 eV": 22, "1.25 eV": 19, "1.5 eV": 18, "2 eV": 25, "3 eV": 13, "5 eV": 10}, "colour_CIELAB": {"L*": 80, "a*": -3, "b*": 1, "C*": 3}, "sunlight_absorbed_by_an_opaque_piece_percent": 42, "daylight_through_a_10_nm_film_percent": 17, "width_of_hyperbolic_range_eV": 0.0, "absorption_of_a_small_sphere_in_water_um2_per_um3": {"400 to 700 nm": 14, "700 to 1350 nm": 5.7}, "mean_interband_ε2_from_800_to_2500_nm": 38}, "ground_state": {"method": "r²SCAN", "program": "dft", "energy_above_hull_meV_per_atom": 0, "magnetic_order": "none"}, "notes_on_the_results": {"notes": ["The free electrons' plasma energy is 3.34 eV (2.5 across c and 4.6 along c). The plasmon is given for light polarised along c, where the crystal conducts best. That polarisation's ε₁ first rises through zero at 1.42 eV, but with an ε₂ of 14 that is too damped to count as a plasmon. The lowest zero that is sharp, or has little loss, is the plasmon at 13.66 eV.", "Up to 8 eV, the mean ε₂ of the transitions between bands has a local peak of 26 at 2.1 eV. For light polarised along c, the ε₂ of the transitions between bands is already over 1 at 0.3 eV, the lowest energy that is looked at, so no onset is given. A clear window, in which it stays under 1 just above the plasmon, is looked for only where the plasmon lies under 5 eV.", "Between 0.5 and 5 eV, a small sphere of it in water absorbs with its most prominent peak at 1.40 eV, where its cross-section for each volume is 7.6 μm² per μm³ and ε is −1.2 + 14i for the polarisation that absorbs most. By 5 eV that cross-section has risen further, to 50. The sphere's plasmon needs ε₁ near −3.5 and a small ε₂.", "From 3.49 eV to 3.95 eV, ε₁ is negative for one polarisation and positive for another, and that is the widest of several such stretches. But to count as hyperbolic it has to be larger in size than ε₂ in both, and no such range is 0.05 eV wide. Within that stretch it comes nearest at 3.76 eV, where ε is −1.1 + 12i across c and 1.3 + 15i along c."]}, "run_times": {"this_property": ["r²SCAN single point with independent-particle optics (9 atoms, 468 k-points, 137 bands, k·p interpolation between the k-points): 97 s on 4 vCPUs (AMD EPYC)."]}}